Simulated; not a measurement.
{"subject": "A step of wet etching: the Si–Si bond of Si(SiH₃)₂(OH)–SiH₃, attacked in water by HF, with no further water molecules", "context": "The cluster is a free molecule that stands for one site of silicon, with no lattice to hold it. The etchant is met in dilute HF. Clusters and etchants are crossed systematically, so this needn't be a workable etch, and one step's rate isn't a film's etch rate.", "cluster_smiles": "O[Si:1]([SiH3])([SiH3])[SiH3:2]", "etchant_smiles": "[FH:3]", "numbered_atoms": "1 is the centre, 2 leaves it, and 3 or an atom like it attacks. Protons on N, O, S and halogens are free to move, so the names are of the starting forms.", "total_charge": 0, "method": {"search": "A learned potential (OrbMol-v2), with a correction for the solvent that we fitted to DFT, searched at random for the complexes, intermediates and saddles, with protons passing directly or by way of the other molecules. It kept only paths on which the named etchant breaks the named bond, though a water may bind the centre too, and which leave the cluster's other bonds whole. So an attack by another of the molecules, on another bond or on a capping group may be faster. Most of that search ran on a quicker network that we taught to copy the potential, which then refined the lowest. All structures are closed shells, so no path by way of radicals, or of the solid's own electrons and holes, was searched.", "structures_and_vibrations": "B3LYP-D4 in PySCF, in a C-PCM continuum of water with SMD's radii (but at least 2 Å for metals), then converged the lowest candidates, followed each saddle downhill to both its ends by relaxations in short steps, and gave the vibrations, by differences of its forces. Its basis is def2-SVP on H to F, and def2-TZVP on heavier atoms without the main groups' f functions, with diffuse functions on N, chalcogens and halogens. Every structure, vibration and energy here is from DFT or beyond. ", "energies": "Final energies are single points by PySCF, in the def2-TZVPD basis with density fitting, in SMD's continuum of water at 25 °C, with SMD18's radii for Br and I and at least 2 Å for each metal. Elements past Kr have def2's scalar-relativistic core potentials, and there is no other relativity, no spin–orbit coupling and no counterpoise correction. The second continuum is C-PCM, with 1.2 times the van der Waals radii (1.32 Å for H, and at least 2.4 Å for metals) and no surface tensions. The values in a vacuum are on the same structures. There most ions with two or more negative charges don't bind their last electrons, which only the basis holds in. CCSD(T) is a composite estimate of its basis limit in a vacuum, with ωB97M-V's solvation energy added: Hartree–Fock in quadruple zeta, MP2's correlation extrapolated from triple and quadruple zeta (both by PySCF), and Psi4's DLPNO-CCSD(T) less its local MP2 in triple zeta, with its normal cut-offs, but for a tight one on pairs and looser ones on triples. The bases are jun-cc-pV(n+d)Z for H, B to F and Al to Cl, cc-pwCVnZ for the d block, and aug-cc-pwCVnZ less its highest diffuse shell for the heavier p block, with core potentials from Cu on. The d block's outer cores and the heavier p block's d shells are correlated, and other cores are frozen. On 14 small reactions of ours, the local approximation was 0.014 eV (0.6% of their mean size) from canonical CCSD(T) on average, and at most 0.04 eV (3%), and bound every complex a little too weakly.", "charges_and_bond_orders": "Charges, Wiberg's bond orders (both in intrinsic atomic orbitals) and frontier levels are ωB97M-V's in SMD. Atoms are numbered by their lines in that point's own structure, and angles are in degrees.", "free_energies": "A free energy adds to each method's energy the zero-point and thermal terms of a rigid rotor and harmonic oscillator, with Grimme's free-rotor entropy for soft modes, at 1 mol/L. Each state is the lowest arrangement that was found for it, with no symmetry number or entropy of conformers, so values are for one bond. Changes of conformer and of hydrogen bonds, the moves of protons away from an intermediate's centre or within the reactants' and products' complexes, and a metal's uptake of water are all taken to be fast.", "barriers_and_rates": "The barrier is the largest rise in free energy along the path, from the separate reactants, their complex, or any intermediate that is reached before that rise's top. B3LYP-D4, with estimated thermal terms, judges which minima off the path are so reached. But where such a minimum seemed deep enough to raise the barrier, and its way in lay within about 30 kJ/mol of that top, ωB97M-V at 25 °C settles it for all methods. Every method's barrier is along the path that is lowest by ωB97M-V, which needn't be its own lowest. Rates are Eyring's, with no tunnelling or recrossing. The continuum is that of pure water at 25 °C at every temperature, which is a rough stand-in for a hot or concentrated bath, and its own entropy is counted in the energy. Bringing molecules together costs a gas's entropy here, so a barrier from the separate reactants probably grows too fast with temperature, by roughly 15 kJ/mol in 100 K, and these rates give no reliable activation energy."}, "known_errors": "These calculations missed their check against measurements, in every method. On 31 measured rates of molecules in water, ωB97M-V's barriers are 13 kJ/mol (17%) off on average, which is over a hundredfold in rate. It orders 49 of 53 clearly different pairs of molecules' rates rightly, but its differences are about as far off as the measured ones are large. Against 19 etch rates of Si, Ge and their compounds, each taken as one site's barrier, it's 27 kJ/mol (30%) off, and orders only 16 of 21 clear pairs rightly, so it doesn't predict selectivities. Its 22 activation energies are 30 kJ/mol (51%) too low on average. No molecule tested an oxidation, fluoride's attack on Si, or any bond of Si or Ge but Si–O, and nothing tested HfO₂, ZrO₂, a low-k film or any III–V compound but AlN. For Si–Si and Si–H bonds, ωB97M-V's barriers are 4 kJ/mol (5%) off on average against five etch rates of silicon, in baths with no oxidant. In our own tests, three new searches in place of the one, with an earlier and less thorough way of following them up, moved 102 barriers by 4 kJ/mol (6%) on average, 13 of them by over 10, and by at most 26. Converging and vibrating the structures again in a triple-zeta basis on every atom moved 21 smaller cases' barriers by 1.2 kJ/mol (1.4%) on average, and by at most 4. The forces leave out the grid's response. Adding it, on a finer grid, moved 34 structures' free energies by 0.3 kJ/mol on average (0.4% of a typical barrier), and by at most 3.", "separate_reactants": {"about": "The zero of every level is the cluster alone at 1 mol/L, and the etchant together with its waters at 1 mol/L, each in the continuum.", "cluster": {"centre": "Si2", "centre's_charge": 0.52, "centre's_neighbours": [{"atoms": "Si2–Si5", "group": "SiH₃, which leaves", "length_ang": 2.355, "bond_order": 0.95, "charge": 0.36}, {"atoms": "Si2–O1", "group": "OH", "length_ang": 1.682, "bond_order": 0.74, "charge": -0.9, "hydrogen_bonds_accepted": 0, "angle_from_the_leaving_atom": 111}, {"atoms": "Si2–Si3", "group": "SiH₃", "length_ang": 2.348, "bond_order": 0.97, "charge": 0.39, "angle_from_the_leaving_atom": 110}, {"atoms": "Si2–Si4", "group": "SiH₃", "length_ang": 2.355, "bond_order": 0.95, "charge": 0.36, "angle_from_the_leaving_atom": 109}], "highest_filled_eV": -9.275, "lowest_empty_eV": 0.667}, "etchant_with_its_waters": {"molecules": "HF", "highest_filled_eV": -14.328}}, "mechanism": "direct: no adduct of the new group was found to lie on the path", "lowest_path_found": [{"point": "the reactants' complex", "molecules": "Si₄H₁₀O + HF", "free_energy_at_25_C_kJ_per_mol": {"ωB97M-V": 5.4, "PBE0-D3(BJ)": 1.9, "r²SCAN-D4": 1.9, "LC-ωPBE-D3(BJ)": 4.1, "CCSD(T)": 6.8, "ωB97M-V in C-PCM": 4.6}, "energy_without_thermal_terms_by_ωB97M-V_kJ_per_mol": -29.8, "centre": "Si2", "centre's_charge": 0.48, "centre's_neighbours": [{"atoms": "Si2–Si5", "group": "SiH₃, which leaves", "length_ang": 2.353, "bond_order": 0.96, "charge": 0.38}, {"atoms": "Si2–O1", "group": "OH", "length_ang": 1.703, "bond_order": 0.69, "charge": -0.83, "hydrogen_bonds_accepted": 1, "angle_from_the_leaving_atom": 110}, {"atoms": "Si2–Si3", "group": "SiH₃", "length_ang": 2.349, "bond_order": 0.98, "charge": 0.4, "angle_from_the_leaving_atom": 111}, {"atoms": "Si2–Si4", "group": "SiH₃", "length_ang": 2.353, "bond_order": 0.96, "charge": 0.38, "angle_from_the_leaving_atom": 110}]}, {"point": "saddle 1", "what": "Between the two ends of its descents, Si2–F6 forms, Si2–Si5 breaks and H17 moves from F6 to Si5.", "unstable_mode_per_cm": "1059i", "that_mode_mostly_changes": ["F6–H17", "Si5–H17"], "free_energy_at_25_C_kJ_per_mol": {"ωB97M-V": 160.6, "PBE0-D3(BJ)": 162.9, "r²SCAN-D4": 146.3, "LC-ωPBE-D3(BJ)": 165.7, "CCSD(T)": 177.0, "ωB97M-V in C-PCM": 163.1}, "energy_without_thermal_terms_by_ωB97M-V_kJ_per_mol": 129.7, "centre": "Si2", "centre's_charge": 0.72, "centre's_neighbours": [{"atoms": "Si2–Si5", "group": "SiH₄, which leaves", "length_ang": 2.659, "bond_order": 0.4, "charge": 0.54}, {"atoms": "Si2–O1", "group": "OH", "length_ang": 1.662, "bond_order": 0.76, "charge": -0.88, "hydrogen_bonds_accepted": 0, "angle_from_the_leaving_atom": 85}, {"atoms": "Si2–Si3", "group": "SiH₃", "length_ang": 2.338, "bond_order": 0.96, "charge": 0.44, "angle_from_the_leaving_atom": 111}, {"atoms": "Si2–Si4", "group": "SiH₃", "length_ang": 2.343, "bond_order": 0.95, "charge": 0.42, "angle_from_the_leaving_atom": 111}, {"atoms": "Si2–F6", "group": "F", "length_ang": 2.449, "bond_order": 0.12, "charge": -0.7, "hydrogen_bonds_accepted": 1, "angle_from_the_leaving_atom": 72}], "other_changing_bonds": [{"atoms": "Si5–H17", "length_ang": 1.721, "bond_order": 0.45}, {"atoms": "F6–H17", "length_ang": 1.348, "bond_order": 0.19}]}, {"point": "the products' complex", "molecules": "Si₃H₇OF + SiH₄", "free_energy_at_25_C_kJ_per_mol": {"ωB97M-V": -107.3, "PBE0-D3(BJ)": -83.4, "r²SCAN-D4": -99.0, "LC-ωPBE-D3(BJ)": -93.3, "CCSD(T)": -98.9, "ωB97M-V in C-PCM": -106.6}, "energy_without_thermal_terms_by_ωB97M-V_kJ_per_mol": -138.1, "centre": "Si2", "centre's_charge": 1.11, "centre's_neighbours": [{"atoms": "Si2–Si5", "group": "SiH₄, which leaves", "length_ang": 4.146, "bond_order": 0, "charge": 0.57}, {"atoms": "Si2–O1", "group": "OH", "length_ang": 1.65, "bond_order": 0.79, "charge": -0.89, "hydrogen_bonds_accepted": 0}, {"atoms": "Si2–Si3", "group": "SiH₃", "length_ang": 2.36, "bond_order": 0.93, "charge": 0.33}, {"atoms": "Si2–Si4", "group": "SiH₃", "length_ang": 2.352, "bond_order": 0.94, "charge": 0.35}, {"atoms": "Si2–F6", "group": "F", "length_ang": 1.643, "bond_order": 0.59, "charge": -0.59, "hydrogen_bonds_accepted": 0}]}], "barrier": {"at_25_C_kJ_per_mol": {"ωB97M-V": 160.6, "PBE0-D3(BJ)": 162.9, "r²SCAN-D4": 146.3, "LC-ωPBE-D3(BJ)": 165.7, "CCSD(T)": 177.0, "ωB97M-V in C-PCM": 163.1}, "range_over_the_methods_kJ_per_mol": 30.7, "that_range_as_percent_of_ωB97M-V's_barrier": 19, "by_ωB97M-V_it_runs": "from the separate reactants to saddle 1", "its_parts_by_ωB97M-V_kJ_per_mol": {"energy_in_a_vacuum": 135.6, "the_continuum": -5.9, "zero_point_energy": -1.2, "thermal_enthalpy": -3.1, "minus_T_times_entropy": 35.2}, "the_same_rise_by_the_structures'_B3LYP-D4_kJ_per_mol": 161.2}, "rates": [{"celsius": 25, "barrier_by_ωB97M-V_kJ_per_mol": 160.6, "log10_of_the_rate_per_second_with_1_mol_per_L_of_etchant": {"ωB97M-V": -15.3, "PBE0-D3(BJ)": -15.7, "r²SCAN-D4": -12.8, "LC-ωPBE-D3(BJ)": -16.2, "CCSD(T)": -18.2, "ωB97M-V in C-PCM": -15.8}, "log10_of_the_dilute_rate_constant_from_the_separate_reactants_by_ωB97M-V_L_per_mol_s": -15.3}, {"celsius": 80, "barrier_by_ωB97M-V_kJ_per_mol": 166.9, "log10_of_the_rate_per_second_with_1_mol_per_L_of_etchant": {"ωB97M-V": -11.8, "PBE0-D3(BJ)": -12.2, "r²SCAN-D4": -9.7, "LC-ωPBE-D3(BJ)": -12.6, "CCSD(T)": -14.2, "ωB97M-V in C-PCM": -12.2}}], "net_reaction": {"about": "That bond's reaction with the neutral reagent, between separate molecules in the continuum with no explicit water, each at 1 mol/L but for water, which is pure. Against eight measured equilibria, ωB97M-V's net reactions are 28 kJ/mol (109%) too favourable for the four in which HF replaces a borate's OH, and 6 (47%) off on average for the rest. Against the NBS tables (Wagman et al., J. Phys. Chem. Ref. Data 11, Suppl. 2, 1982), ωB97M-V in SMD hydrates a lone HF 14 kJ/mol (43%) too weakly, and a water 4 kJ/mol (16%) too strongly, which by itself makes the side with HF too high.", "smiles": "F + O[Si]([SiH3])([SiH3])[SiH3] >> O[Si](F)([SiH3])[SiH3] + [SiH4]", "free_energy_at_25_C_kJ_per_mol": {"ωB97M-V": -133.3, "PBE0-D3(BJ)": -108.3, "r²SCAN-D4": -126.1, "LC-ωPBE-D3(BJ)": -116.9, "CCSD(T)": -126.3, "ωB97M-V in C-PCM": -134.7}, "energy_without_thermal_terms_by_ωB97M-V_kJ_per_mol": -126.2}, "other_saddles_or_held_points": {"about": "These are the structures' own B3LYP-D4 energies, with no thermal terms, above the reactants' complex. None is on the paths above.", "list": [{"between": ["the products' complex", "an intermediate with the bond broken and nothing in its place"], "is_a_saddle": true, "energy_kJ_per_mol": 135.3, "changing_bonds_ang": ["O–H 1.13", "Si–F 2.62", "F–H 1.26"]}]}, "starts_in_the_search": 15144, "series": ["Si–SiH₃, with OH or SiH₃ on the centre, in which what changes is the number of SiH₃ groups on the centre", "Si(OH)–SiH₃, with SiH₃ or GeH₃ on the centre, in which what changes is the number of GeH₃ groups on the centre", "M(OH) with three M′H₃ groups, one of which leaves, in which what changes is the elements M and M′", "Si(SiH₃)(OH)R–SiH₃, in which what changes is the group R on the centre", "Si(SiH₃)₂(OH)–SiH₃ with each etchant"], "structures_ang": {"the separate cluster": ["O 1.769 0.957 -0.796", "Si 0.400 0.199 -0.180", "Si 0.738 -2.098 -0.523", "Si 0.139 0.630 2.121", "Si -1.545 0.896 -1.312", "H 1.812 1.925 -0.749", "H 1.955 -2.570 0.191", "H -0.440 -2.839 0.001", "H 0.890 -2.403 -1.970", "H 1.317 0.153 2.893", "H -0.026 2.088 2.373", "H -1.073 -0.075 2.619", "H -1.761 2.358 -1.143", "H -2.724 0.178 -0.758", "H -1.449 0.602 -2.767"], "the reactants' complex": ["O -1.486 -0.511 0.757", "Si -0.015 -0.161 -0.027", "Si 0.265 2.161 0.190", "Si -0.152 -0.776 -2.294", "Si 1.744 -1.311 1.031", "F -3.028 1.037 1.960", "H -1.789 -1.433 0.799", "H -0.864 2.890 -0.445", "H 0.348 2.549 1.622", "H 1.532 2.536 -0.490", "H 1.144 -0.469 -2.956", "H -0.424 -2.232 -2.423", "H -1.236 -0.024 -2.979", "H 1.852 -0.909 2.459", "H 1.520 -2.780 0.965", "H 3.020 -0.989 0.339", "H -2.430 0.422 1.492"], "saddle 1": ["O 1.021 -1.010 -1.445", "Si 0.173 0.062 -0.500", "Si -1.950 0.306 -1.448", "Si 1.446 1.895 0.215", "Si 0.170 -1.873 1.324", "F -1.127 0.850 1.421", "H 1.982 -1.102 -1.339", "H -1.901 -0.027 -2.895", "H -2.899 -0.607 -0.766", "H -2.381 1.714 -1.276", "H 2.621 2.075 -0.678", "H 0.594 3.107 0.165", "H 1.919 1.655 1.601", "H -0.381 -1.895 2.700", "H 1.644 -1.989 1.333", "H -0.479 -2.882 0.463", "H -0.454 -0.281 1.126"], "the products' complex": ["O 1.620 0.351 0.703", "Si 0.369 -0.541 1.305", "Si -1.658 0.665 1.351", "Si 0.398 -2.598 0.163", "Si 0.387 1.609 -2.240", "F 0.714 -0.870 2.878", "H 0.042 2.445 -1.064", "H -2.607 -0.005 2.279", "H -2.257 0.709 -0.006", "H -1.409 2.052 1.823", "H 1.754 -3.202 0.249", "H -0.589 -3.515 0.789", "H 0.038 -2.391 -1.261", "H -0.234 2.196 -3.454", "H 1.860 1.571 -2.413", "H -0.130 0.235 -2.040", "H 1.701 1.289 0.940"]}, "run_times": ["search by a learned potential (OrbMol-v2) plus a model of solvation, 3 runs (12 to 17 atoms): 21 to 894 s each on 16 vCPUs (AMD EPYC, Intel Xeon).", "convergence of saddles, with the descents to their ends, by B3LYP-D4 in C-PCM water, in PySCF, 4 runs (17 atoms): 48 to 515 s each on 8 vCPUs (AMD EPYC, Intel Xeon).", "relaxation of the lowest candidates by B3LYP-D4 in C-PCM water, in PySCF, 2 runs (17 atoms): 42 to 184 s each on 8 vCPUs (AMD EPYC).", "vibrations by B3LYP-D4 in C-PCM water, in PySCF, 4 runs (15 to 17 atoms): 125 to 217 s each on 16 vCPUs (AMD EPYC).", "def2-TZVPD single points in PySCF, in four functionals in SMD water, and in ωB97M-V also in C-PCM and a vacuum, 9 runs (2 to 17 atoms): 11 to 278 s each on 4 vCPUs (AMD EPYC, Intel Xeon).", "relaxation of the lowest candidates by B3LYP-D4 in C-PCM water, in PySCF, 4 runs (2 to 15 atoms): 12 to 141 s each on 4 vCPUs (AMD EPYC).", "search by a learned potential (OrbMol-v2) plus a model of solvation, 2 runs (2 to 5 atoms): 11 to 16 s each on 4 vCPUs (AMD EPYC).", "vibrations by B3LYP-D4 in C-PCM water, in PySCF, 3 runs (2 to 12 atoms): 7 to 212 s each on 4 vCPUs (AMD EPYC)."]}